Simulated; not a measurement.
{"formula": "MoO2F2", "space_group": "Cmcm", "property": "infrared spectrum", "method": {"name": "r²SCAN+rVV10, from the harmonic vibrations at Γ and the Born charges, with the response to a field in r²SCAN", "program": "dft", "known_error": "In our tests of r²SCAN on 200 measured infrared and Raman lines of 41 crystals, half of the frequencies were within 1.6% and nine in ten within 7%, soft ones worst, but no intensity was compared with a measurement."}, "notes": ["By symmetry, the optical modes are 5Ag + 4B1g + 2B2g + 4B3g, seen in Raman spectra alone; 3B1u + 4B2u + 3B3u, seen in infrared spectra alone; and 2Au, seen in neither.", "Only a few kinds of bond are examined in naming a mode's motion, so it may also stretch others.", "The lines are at their harmonic, transverse frequencies. Stability away from Γ wasn't calculated. Intensities are areas, averaged over directions and for a mole of the formula as it's written. A relative one has the largest as 100, and is null where symmetry forbids the line. Brackets give the direction of the field that is absorbed. Only the main shares of the kinetic energy are given.", "The remaining notes are on the crystal's structure and ground state.", "In a wide-gap oxide of Ti, V, Nb, Ta, Mo or W, the gap in r²SCAN+rVV10 is typically 0 to 15% below the measured edge of absorption, by our tests."], "values": {"infrared_active_lines": 10, "strongest_line_cm-1": 805, "its_intensity_km_per_mol": 1987, "total_intensity_km_per_mol": 3881, "highest_polar_longitudinal_frequency_cm-1": 1018, "lines": [{"frequency_cm-1": 68, "symmetry": "Ag", "relative_intensity": null, "raman_active": true, "kinetic_energy": "Mo 67%, O 21%"}, {"frequency_cm-1": 71, "symmetry": "B1g", "relative_intensity": null, "raman_active": true, "kinetic_energy": "Mo 67%, O 24%"}, {"frequency_cm-1": 82, "symmetry": "B3g", "relative_intensity": null, "raman_active": true, "kinetic_energy": "Mo 58%, F 23%, O 18%"}, {"frequency_cm-1": 195, "symmetry": "B3u (∥ a)", "relative_intensity": 0, "raman_active": false, "kinetic_energy": "F 63%, O 31%"}, {"frequency_cm-1": 199, "symmetry": "B1u (∥ c)", "relative_intensity": 0, "raman_active": false, "kinetic_energy": "F 99%"}, {"frequency_cm-1": 199, "symmetry": "Au", "relative_intensity": null, "raman_active": false, "kinetic_energy": "F 97%"}, {"frequency_cm-1": 213, "symmetry": "B1g", "relative_intensity": null, "raman_active": true, "kinetic_energy": "F 61%, O 38%"}, {"frequency_cm-1": 231, "symmetry": "B2u (∥ b)", "relative_intensity": 3, "raman_active": false, "kinetic_energy": "F 79%"}, {"frequency_cm-1": 245, "symmetry": "B3g", "relative_intensity": null, "raman_active": true, "kinetic_energy": "F 98%"}, {"frequency_cm-1": 248, "symmetry": "B2g", "relative_intensity": null, "raman_active": true, "kinetic_energy": "F 96%"}, {"frequency_cm-1": 256, "symmetry": "Ag", "relative_intensity": null, "raman_active": true, "kinetic_energy": "F 86%"}, {"frequency_cm-1": 287, "symmetry": "B2g", "relative_intensity": null, "raman_active": true, "kinetic_energy": "O 96%"}, {"frequency_cm-1": 290, "symmetry": "Au", "relative_intensity": null, "raman_active": false, "kinetic_energy": "O 97%"}, {"frequency_cm-1": 306, "symmetry": "B3u (∥ a)", "relative_intensity": 7, "raman_active": false, "kinetic_energy": "O 63%, Mo 22%"}, {"frequency_cm-1": 318, "symmetry": "B1g", "relative_intensity": null, "raman_active": true, "kinetic_energy": "O 52%, F 28%, Mo 20%"}, {"frequency_cm-1": 350, "symmetry": "B2u (∥ b)", "relative_intensity": 5, "raman_active": false, "kinetic_energy": "O 83%, Mo 16%"}, {"frequency_cm-1": 353, "symmetry": "Ag", "relative_intensity": null, "raman_active": true, "kinetic_energy": "O 79%, Mo 17%"}, {"frequency_cm-1": 363, "symmetry": "B1u (∥ c)", "relative_intensity": 4, "raman_active": false, "kinetic_energy": "O 80%, Mo 17%"}, {"frequency_cm-1": 374, "symmetry": "B3g", "relative_intensity": null, "raman_active": true, "kinetic_energy": "O 80%"}, {"frequency_cm-1": 645, "symmetry": "Ag", "relative_intensity": null, "raman_active": true, "kinetic_energy": "F 96%"}, {"frequency_cm-1": 652, "symmetry": "B1u (∥ c)", "relative_intensity": 26, "raman_active": false, "kinetic_energy": "F 75%, Mo 24%"}, {"frequency_cm-1": 668, "symmetry": "B2u (∥ b)", "relative_intensity": 4, "raman_active": false, "kinetic_energy": "F 97%"}, {"frequency_cm-1": 733, "symmetry": "B3g", "relative_intensity": null, "raman_active": true, "kinetic_energy": "F 68%, Mo 31%"}, {"frequency_cm-1": 804, "symmetry": "B1g", "relative_intensity": null, "raman_active": true, "kinetic_energy": "O 87%", "motion": "stretches Mo–O"}, {"frequency_cm-1": 805, "symmetry": "B3u (∥ a)", "relative_intensity": 100, "raman_active": false, "kinetic_energy": "O 87%", "motion": "stretches Mo–O"}, {"frequency_cm-1": 900, "symmetry": "Ag", "relative_intensity": null, "raman_active": true, "kinetic_energy": "O 91%", "motion": "stretches Mo–O"}, {"frequency_cm-1": 904, "symmetry": "B2u (∥ b)", "relative_intensity": 44, "raman_active": false, "kinetic_energy": "O 91%", "motion": "stretches Mo–O"}]}, "structure": {"cell": {"a": 5.517, "b": 5.593, "c": 8.182}, "sites": [["Mo", "4c", 0, 0.1663, 0.25], ["O", "8g", 0.2439, 0.9768, 0.25], ["F", "8f", 0, 0.2543, 0.0318]], "relaxed_in": "r²SCAN+rVV10", "starting_structure": "a calculated one from the Alexandria database"}, "ground_state": {"method": "r²SCAN+rVV10", "program": "dft", "energy_above_hull_meV_per_atom": 0, "magnetic_order": "none"}, "notes_on_the_results": {"notes": ["The Born charges, as means over directions and each element's atoms, are 5.79 for Mo, −1.87 for O and −1.02 for F. A line's dipole needn't follow from the mean Born charges, since their principal values run from 4.71 to 7.20 for Mo, from −4.32 to −0.58 for O and from −1.87 to −0.56 for F."]}, "run_times": {"this_property": ["r²SCAN+rVV10 finite-difference Γ-point phonons with their ground state (10 atoms, 64 k-points): 20 s on 16 vCPUs (AMD EPYC).", "r²SCAN DFPT permittivity and Born charges with their ground state (10 atoms, 64 k-points, further k-points of its own for the field's response): 26 s on 4 vCPUs (AMD EPYC).", "Together these used 7.1 vCPU-minutes."]}}